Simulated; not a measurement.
{"formula": "YScSe3", "space_group": "C2/m", "property": "point defect", "of": {"defect": "Y vacancy"}, "method": {"name": "HSE06 supercell at one k-point, with the atoms held where r²SCAN+rVV10 left them after a search in PBEsol, and corrected for its size", "program": "VASP 6.6.1, with our DFT code for the band gap and the permittivities, and pydefect 0.10.1 for the correction"}, "notes": ["Charges from +1 to −3 were calculated, in a supercell of 50 atoms whose images lie 11.0 Å apart. There, at one mean-value k-point, away from Γ, VASP relaxed 40 defect structures with PBEsol, and then, with r²SCAN+rVV10, the best at each charge that the defect held. A relaxation stops, often at its first step in the second functional, once it is predicted to gain under 4 meV more in the first or 8 meV in the second, and that gain is counted. One that runs out of steps may have up to 50 meV left. The size correction (after Kumagai and Oba) uses a static permittivity of 18 to 26 by axis.", "At a charge of −1 or above, the vacancy's holes can bond the anions around it in many ways. So further starting structures brought those anions together, or moved one towards the empty site. The most promising new structures, if any, were also relaxed in r²SCAN+rVV10, and count where it finds them clearly lower. A still lower one isn't ruled out."], "caution": "Some of these results are doubtful; see the notes after them.", "values": {"host_band_gap_eV": 1.44, "stable_charges": null, "transition_levels": [{"charges": "+1/-1", "above_valence_band_eV": null, "below_conduction_band_eV": null}, {"charges": "-1/-3", "above_valence_band_eV": 0.97, "below_conduction_band_eV": 0.47}]}, "structure": {"cell": {"a": 6.822, "b": 12.063, "c": 6.68, "beta": 109.79}, "sites": [["Y", "4g", 0, 0.3318, 0], ["Sc", "2a", 0, 0, 0], ["Sc", "2d", 0, 0.5, 0.5], ["Se", "4i", 0.25, 0, 0.743], ["Se", "8j", 0.244, 0.156, 0.2535]], "relaxed_in": "r²SCAN+rVV10", "starting_structure": "a calculated one from the Alexandria database"}, "ground_state": {"method": "r²SCAN+rVV10", "program": "our DFT code", "energy_above_hull_meV_per_atom": 25, "magnetic_order": "none"}, "notes_on_the_results": {"notes": ["VASP then ran HSE06 on five of the defect's structures and on the perfect cell, with the atoms held. Those are the states that were stable in r²SCAN or might become so, and the hybrid hasn't tested any other charge. The valence-band top is the perfect cell's highest level, moved by r²SCAN's step from its k-point to the true top, and the gap of 1.4 eV is HSE06's by our DFT code.", "As the Fermi level rises through the gap, the defect's charge seems to go from +1 to −1, then −3. (+1/−1) isn't settled: at a charge of 0, its hole might trap itself in so polar a crystal, and no distortion that would trap it was calculated. Whatever that state's energy, the charges +1 and −1 cross 0.45 eV above the valence-band top and 0.99 eV below the conduction-band bottom, so the acceptor level is at least that deep. The charge of +1 may not be stable at all, since the state at a charge of 0 may lie lower. (−1/−3) lies 0.97 eV above the valence-band top and 0.47 eV below the conduction-band bottom. It takes more than one electron at once (negative U), and there the charge −2 lies 0.35 eV higher.", "Counting from the valence-band top, the study from r²SCAN+rVV10's energies, in the same gap, has (+1/−1) unsettled at 0.35 eV; (−1/−3) at 0.76 eV.", "At a charge of −3, its 6 nearest Se (at first 2.82 to 2.87 Å away) move about 0.05 Å outwards. At a charge of −1, its 6 nearest Se (at first 2.82 to 2.87 Å away) move by up to 0.2 Å outwards and 0.8 Å inwards, and two Se have formed a bond of 2.41 Å. At a charge of +1, one Se atom nearby moves 2.2 Å, into the empty site, and then has 3 Se at 2.41 to 2.77 Å.", "At a charge of +1 it has in effect become Se on Y's site beside a vacancy of Se. No barrier to that change was calculated, so a plain vacancy may persist, with other levels. Only the nearest neighbours are listed, so longer bonds may be left out.", "The study in r²SCAN has these doubts, which the hybrid hasn't tested. With the Fermi level at the conduction-band bottom, Sc on Y's site and a distant vacancy of Sc together cost 0.6 eV less, so there this vacancy may turn into such a pair.", "The remaining notes are on the crystal's structure and ground state.", "At its size, the gap in r²SCAN+rVV10 is typically 20 to 40% too narrow, by our tests, and can be under half the real one."], "on_the_method": {"known_error": "This sort of defect wasn't checked systematically, but donors' levels deeper than 0.1 eV were 0.3 eV from measured ones on average, and anion vacancies' 0.5 eV."}}, "run_times": {"this_property": ["Our DFT code, r²SCAN single point, 2 runs (10 atoms): 8 s (36 k-points) and 21 s (180 k-points) on 4 vCPUs (AMD EPYC).", "Our DFT code, r²SCAN single point with band energies, 3 runs (10 atoms): from 12 s (80 k-points, bands at 4 k-points) to 25 s (36 k-points, bands at 68 k-points) on 4 vCPUs (AMD EPYC), summing to 50 s.", "Our DFT code, HSE06 single point (10 atoms, 4×4×4 k-mesh): 78 s on 16 vCPUs (AMD EPYC).", "Our DFT code, r²SCAN DFPT Γ-point phonons, permittivity and Born charges with their ground state (10 atoms, 4×4×4 k-mesh, further k-points of its own for the field's response): 65 s on 16 vCPUs (AMD EPYC).", "pydefect, finite-size charge corrections, 54 runs: 2 to 6 s each on 4 vCPUs, summing to 2.7 min.", "Its runs, timed or not, include those on the perfect crystal, and the semilocal search for the defect's structures."]}}